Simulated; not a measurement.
{"formula": "Ca6MnN5", "space_group": "P6_3/mcm", "property": "lattice thermal conductivity", "of": {"temperature_K": 600}, "method": {"name": "the phonons' Boltzmann equation with three-phonon, four-phonon and isotope scattering but none by spins, and wave-like tunnelling between branches, on forces from r²SCAN", "program": "The DFT code, phono3py 4.13 and FourPhonon 1.3, with our own scripts for the force constants", "known_error": "In our test of r²SCAN near 300 K on 7 crystals with such strongly damped phonons, it was typically a factor of 1.4 from the measured value, and mostly too low. None of those was a metal or a magnet, or held hydrogen."}, "notes": ["The crystal is taken as perfectly ordered, and any mixing of its elements on one kind of site, as in a solid solution, would usually lower the conductivity, and greatly if their masses differ widely.", "The conductivity is a mean over directions, for the perfect lattice as it is at 0 K, whether or not that survives to this temperature.", "The force constants were fitted to the forces in 24 randomly displaced supercells, with Born charges found by perturbation theory with PBEsol+U, on the crystal as relaxed in that, with a U of 3.9 eV on Mn.", "The strongest bonds set the cubic forces' share, which says little of a loosely held atom.", "The carriers' medians are weighted by the heat that each mode carries, and that of the free path needn't be the product of the other two. These medians follow whichever modes still carry the heat, so more scattering can raise them.", "Branches are counted from the lowest at each wavevector.", "The phonons' mesh has 405 wavevectors, and a listed mode's share of the heat is that of all its equivalent wavevectors together. The modes nearest Γ also stand for the longer waves that the mesh misses, so their shares, and those of the lowest frequencies, depend on the mesh. The four-phonon rates are sampled at random, so the lifetime and share of a mode that is scattered mostly that way can be far off.", "Tunnelling between branches is in the conductivity, and is left out of the shares of the heat and of the medians.", "The grains' walls are taken to scatter every phonon. The values by axis within one grain have the bulk crystal's tunnelling.", "The heat capacity and the diffusivity too are the vibrations' alone.", "Wavevectors q are in the reciprocal axes of the conventional cell.", "The remaining notes are on the crystal's structure and ground state.", "r²SCAN can choose the wrong magnetic order, or give one to a crystal that really has none."], "caution": "Some of these results are doubtful; see the notes after them.", "values": {"conductivity_W_per_m_K": 2.6, "conductivity_by_axis_W_per_m_K": {"a": 2.5, "b": 2.5, "c": 2.8}, "isotopically_pure_conductivity_W_per_m_K": 2.6, "conductivity_in_100_nm_grains_W_per_m_K": 2.2, "conductivity_by_axis_within_one_100_nm_grain_W_per_m_K": {"a": 2.2, "b": 2.2, "c": 2.3}, "frequency_below_which_heat_is_carried_in_100_nm_grains_cm-1": {"50%": 88, "90%": 246}, "percent_of_heat_by_the_lowest_three_branches_in_100_nm_grains": 48, "lattice_thermal_diffusivity_mm2_per_s": 1.1, "isochoric_heat_capacity_MJ_per_m3_K": 2.31, "heat_carriers": {"median_free_path_nm": 10, "median_speed_km_per_s": 3.6, "median_lifetime_ps": 2.4, "percent_of_heat_capacity_that_carries_half_the_heat": 0.75}, "frequency_below_which_heat_is_carried_cm-1": {"50%": 73, "90%": 216}, "percent_of_heat_by_frequency_cm-1": {"0 to 50": 35, "50 to 100": 28, "100 to 150": 16, "150 to 200": 11, "200 to 250": 4, "250 to 300": 2, "300 to 350": 1, "over 350": 4}, "percent_of_heat_by_branch": {"1": 14, "2": 24, "3": 19, "4": 7, "5": 5, "6": 1, "7 to 72": 31}, "modes_that_carry_the_most_heat": [{"branch": 2, "at": "q = (1/9, 0, 1/5)", "equivalent_wavevectors": 12, "frequency_cm-1": 38, "speed_km_per_s": 4.4, "lifetime_ps": 20, "percent_of_heat": 9.1}, {"branch": 3, "at": "q = (1/9, 0, 0)", "equivalent_wavevectors": 6, "frequency_cm-1": 49, "speed_km_per_s": 7.0, "lifetime_ps": 8.7, "percent_of_heat": 6.0}, {"branch": 2, "at": "q = (1/9, 0, 0)", "equivalent_wavevectors": 6, "frequency_cm-1": 27, "speed_km_per_s": 3.9, "lifetime_ps": 20, "percent_of_heat": 4.2}, {"branch": 3, "at": "q = (0, 0, 1/5)", "equivalent_wavevectors": 2, "frequency_cm-1": 40, "speed_km_per_s": 7.4, "lifetime_ps": 20, "percent_of_heat": 4.1}, {"branch": 3, "at": "q = (1/9, 0, 1/5)", "equivalent_wavevectors": 12, "frequency_cm-1": 57, "speed_km_per_s": 6.1, "lifetime_ps": 4.3, "percent_of_heat": 3.6}, {"branch": 1, "at": "q = (1/9, 0, 1/5)", "equivalent_wavevectors": 12, "frequency_cm-1": 32, "speed_km_per_s": 3.6, "lifetime_ps": 10, "percent_of_heat": 3.2}, {"branch": 2, "at": "q = (1/9, 0, 2/5)", "equivalent_wavevectors": 12, "frequency_cm-1": 53, "speed_km_per_s": 4.4, "lifetime_ps": 6.5, "percent_of_heat": 2.3}, {"branch": 5, "at": "q = (1/9, 0, 2/5)", "equivalent_wavevectors": 12, "frequency_cm-1": 85, "speed_km_per_s": 6.0, "lifetime_ps": 2.4, "percent_of_heat": 1.6}], "heat_capacity_weighted_anharmonic_linewidth_percent_of_frequency": 5.1, "cubic_forces_at_classical_thermal_displacements_percent_of_harmonic": 23, "four_phonon_percent_of_heat_carrying_phonons_scattering": 18, "tunnelling_percent_of_conductivity": 22}, "structure": {"cell": {"a": 6.193, "c": 12.26}, "sites": [["Ca", "12k", 0.396, 0, 0.1189], ["Mn", "2a", 0, 0, 0.25], ["N", "4d", "1/3", "2/3", 0], ["N", "6g", 0.7142, 0, 0.25]], "relaxed_in": "r²SCAN", "starting_structure": "a calculated one from the Materials Project"}, "ground_state": {"method": "r²SCAN", "program": "dft", "energy_above_hull_meV_per_atom": 0, "magnetic_order": "antiferromagnetic"}, "notes_on_the_results": {"notes": ["The forces are those of the antiferromagnetic state that was calculated, at 0 K. Its spins then have less symmetry than the crystal, so the fit averages the force constants over their domains, and misses the harmonic forces by 0.3%. Heat that the spins carry is left out, and so is their scattering of phonons. That scattering would lower the lattice's part, above all where the spins are disordered. In our test at 300 K, MnF₂, MnO and MnTe, and NiO and Fe₂O₃ with a U, came out at 0.7 to 1.4 times their measured conductivities, but Cr₂O₃ at 3.4 times.", "The conductivity would be 24% higher without four-phonon scattering, and unchanged in the relaxation-time approximation.", "Our own correction for the longest sound waves, which phono3py's mesh samples poorly, gives 10% of the conductivity.", "Tunnelling isn't calculated again for the mean values without four-phonon scattering, with one isotope of each element and in grains, but is held at 0.58 W/(m K).", "By the fitted force constants, the lowest optical mode at Γ is 72 cm⁻¹, moving the atoms mostly perpendicular to c, with 89% of its kinetic energy on Ca and 11% on N; and the lowest mode of the waves that double the cell, at A, is 43 cm⁻¹, moving the atoms mostly perpendicular to c, with 70% of its kinetic energy on Ca, 17% on N and 12% on Mn.", "At 600 K its phonons are strongly damped. Heat then also shifts their frequencies, which is left out, and can change the value by a third or more.", "A separate calculation of its harmonic spectrum, by frozen waves, found no imaginary mode at its own wavevectors.", "The remaining notes are on the crystal's structure and ground state.", "Without a U, the gap in r²SCAN of a compound with moments on an open d shell can be several times too narrow."]}, "run_times": {"this_property": ["Drawing of randomly displaced supercells: 3 s on 4 vCPUs (AMD EPYC).", "r²SCAN single point, 27 runs (spin-polarised): from 60 s (240 atoms, 1 k-point) to 5.6 min (240 atoms, 2×2×2 k-mesh) on 16 vCPUs (AMD EPYC), summing to 61 min.", "r²SCAN single point (240 atoms, 2×2×2 k-mesh, spin-polarised): 4.3 min on 32 vCPUs (AMD EPYC).", "PBEsol+U single point (48 atoms, 12 k-points, spin-polarised): 37 s on 4 vCPUs (AMD EPYC).", "PBEsol+U single point (48 atoms, 54 k-points, spin-polarised): 30 s on 16 vCPUs (AMD EPYC).", "PBEsol+U relaxation (48 atoms, 12 k-points, spin-polarised, 5 steps): 37 s on 16 vCPUs (Intel Xeon).", "PBEsol+U single point with band energies, 2 runs (48 atoms, 54 k-points, spin-polarised): 30 s (bands at 4 k-points) and 89 s (bands at 48 k-points) on 16 vCPUs (AMD EPYC).", "PBEsol+U DFPT permittivity and Born charges with their ground state (48 atoms, 45 k-points, 96-point k-mesh for the field's response in a reduced basis, spin-polarised): 29 min on 32 vCPUs (Intel Xeon).", "phono3py and FourPhonon, phonon Boltzmann transport with three-phonon scattering and randomly sampled four-phonon processes, after a fit of force constants to given forces (24 atoms, 405 three-phonon q-points): 7.7 min on 16 vCPUs (AMD EPYC).", "Together these used 37 vCPU-hours."]}}